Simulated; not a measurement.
{"formula": "Ni5SnS2", "space_group": "I4/mmm", "property": "optical response and colour of a metal", "method": {"name": "r²SCAN+rVV10", "program": "dft", "known_error": "In our tests on 21 metals, its reflectance near 633 nm missed the measured one by 4 percentage points in the median, but by 19 to 28 in copper, TiN and AuAl₂, and in an earlier test by 38 in VN."}, "notes": ["The spectrum is that of independent particles, without local fields or spin–orbit coupling. The free electrons' damping isn't calculated, but taken as 0.1 eV. The transitions between bands are smeared by 0.1 eV, and their lifetimes, which would smooth peaks and dips, are left out.", "A reflectance is a flat surface's at normal incidence, and the colour is that of its mirror reflection in daylight. They and ε are means over polarisations. The film is free-standing and has that mean ε, and the sunlight is AM1.5G. The sphere is far smaller than the wavelength, and a value for a range is a mean over photon energy.", "These are the figures of the magnetic order that is given, and can change much with that order. The plasma energy and colour can be far off if the moments are false. Local fields would change ε most for light polarised perpendicular to its layers.", "The lowest plasmon is taken as the first energy at which ε₁ rises through zero with an ε₂ under 2, or under 5 if that zero is sharp. The strongest peak of energy loss can lie far higher. Over 8 eV ε₁ often grazes zero, so the plasmon can be many eV wide, and another zero could have counted. Its energy hasn't been tested against measurement."], "caution": "The crystal's structure or ground state is in some doubt; see the notes after the results.", "structure": {"cell": {"a": 3.635, "c": 17.271}, "sites": [["Ni", "2a", 0, 0, 0], ["Ni", "8g", 0, 0.5, 0.1092], ["Sn", "2b", 0, 0, 0.5], ["S", "4e", 0, 0, 0.1796]], "relaxed_in": "r²SCAN+rVV10", "starting_structure": "a guess, made by putting other elements into a known structure and scaling its cell"}, "values": {"unscreened_plasma_energy_of_free_electrons_eV": 3.11, "least_unscreened_plasma_energy_over_polarisations_eV": 0.72, "polarisation_of_plasmon_and_onset": "across c", "lowest_plasmon_eV": 10.4, "interband_onset_eV": null, "reflectance_percent": {"450 nm": 58, "550 nm": 56, "633 nm": 60, "650 nm": 60}, "permittivity_at_633_nm": {"ε1": -5.6, "ε2": 21}, "interband_ε2": {"0.5 eV": 55, "0.75 eV": 28, "1 eV": 28, "1.25 eV": 40, "1.5 eV": 25, "2 eV": 19, "3 eV": 6.1, "5 eV": 5.5}, "plasmonic_quality_−ε1/ε2_at_633_nm": 0.27, "colour_CIELAB": {"L*": 80, "a*": 2, "b*": 0, "C*": 2}, "sunlight_absorbed_by_an_opaque_piece_percent": 41, "daylight_through_a_10_nm_film_percent": 26, "width_of_hyperbolic_range_eV": 0.0, "absorption_of_a_small_sphere_in_water_um2_per_um3": {"400 to 700 nm": 21, "700 to 1350 nm": 4.3}, "mean_interband_ε2_from_800_to_2500_nm": 34}, "ground_state": {"method": "r²SCAN+rVV10", "program": "dft", "energy_above_hull_meV_per_atom": 24, "magnetic_order": "antiferromagnetic", "kind_of_order_is_decided_in_this_method": false}, "notes_on_the_results": {"notes": ["The free electrons' plasma energy is 3.11 eV (3.8 across c and 0.7 along c). The plasmon is given for light polarised across c, where the crystal conducts best. That polarisation's ε₁ first rises through zero at 0.85 eV, but with an ε₂ of 37 that is too damped to count as a plasmon. The lowest zero that is sharp, or has little loss, is the plasmon at 10.40 eV. By axis, the lowest plasmons are: none under 8 eV (a zero at 0.85 eV is too damped) across c and 5.89 eV (a zero at 3.01 eV is too damped) along c.", "Up to 8 eV, the mean ε₂ of the transitions between bands has local peaks of 56 at 0.5 eV, 41 at 1.2 eV and 7.4 at 5.4 eV. For light polarised across c, the ε₂ of the transitions between bands is already over 1 at 0.3 eV, the lowest energy that is looked at, so no onset is given. A clear window, in which it stays under 1 just above the plasmon, is looked for only where the plasmon lies under 5 eV.", "Between 0.5 and 5 eV, a small sphere of it in water absorbs with its most prominent peak at 3.42 eV, where its cross-section for each volume is 80 μm² per μm³ and ε is −2.9 + 3.5i for the polarisation that absorbs most. The sphere's plasmon needs ε₁ near −3.5 and a small ε₂.", "From 3.02 eV to 3.92 eV, ε₁ is negative for one polarisation and positive for another, and that is the widest of several such stretches. But to count as hyperbolic it has to be larger in size than ε₂ in both, and no such range is 0.05 eV wide. Within that stretch it comes nearest at 3.55 eV, where ε is −1.6 + 3.2i across c and 2.2 + 4.3i along c.", "The remaining notes are on the crystal's structure and ground state.", "The magnetic order is undecided, since the lowest states are too close to rank with confidence. DFT often gives a metal weak moments that the real one lacks, so this one's may not be real."]}, "run_times": {"this_property": ["r²SCAN+rVV10 single point with independent-particle optics (8 atoms, 800 k-points, 400-point k-mesh for the optics, 121 bands, k·p interpolation between the k-points, spin-polarised): 46 s on 16 vCPUs (AMD EPYC)."]}}